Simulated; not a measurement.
{"formula": "K3CaPu2O9", "space_group": "Cm", "property": "relaxed structure and formation energy", "method": {"name": "r²SCAN+U (U = 1 eV on Pu)", "program": "dft", "known_error": "On 18 oxides and halides of Np and Pu in our tests, each left out of the fit of its elements' energies, it missed measured formation enthalpies by 0.04 eV per atom on average, but, partly against estimated enthalpies, it put some halides 0.05 to 0.27 too low."}, "notes": ["A learned potential took the relaxation's first steps, and DFT finished it. No distortion of lower symmetry was looked for, except any that an order of spins or orbitals brings, so the crystal may be unstable against one.", "The values with spin–orbit coupling rest on a further run, with no atom moved and the spins started along c. All the others leave it out.", "The hull is built from a list of measured and predicted phases of these elements, in the same method. Most of those were relaxed by a learned potential and then loosely by DFT, which in a few left the potential's cell as it was.", "The energies of the metals with a U, and of O₂, F₂ and Cl₂, each have a shift that is fitted to measured formation enthalpies.", "The density takes Pu's mass number as 244.", "A label such as K1 counts that element's sites, in the structure's order.", "The formation energy is relative to bcc K, fcc Ca, Pu's fitted energy and O₂'s fitted energy.", "Our list of phases has no other structure of this formula, so none was compared.", "The moments on plutonium are the spins alone, without the orbital moment, which opposes the spin and is usually as large or larger. The real moments on plutonium, and their order, may be quite different, or they may vanish.", "Plutonium has no stable isotope, so this crystal is radioactive.", "The formation energy isn't corrected for spin–orbit coupling.", "In our tests on NpO₂ and PuO₂, the gap in r²SCAN+U was 0.9 to 1.4 eV too narrow (against the measured gaps in McCleskey et al., J. Appl. Phys. 113, 013515, 2013).", "With spin–orbit coupling a gap in r²SCAN+U is usually too narrow, so it needn't be nearer the real one than the gap without.", "r²SCAN+U can choose the wrong magnetic order, or give one to a crystal that really has none.", "With a U, an order of the f orbitals can distort a crystal far more than it really does."], "caution": "Some of these results are doubtful; see the notes after them.", "structure": {"cell": {"a": 10.458, "b": 5.997, "c": 7.39, "beta": 90.16}, "sites": [["K", "2a", 0, 0, 0], ["K", "2a", 0.3318, 0, 0.3155], ["K", "2a", 0.6643, 0, 0.6617], ["Ca", "2a", 0.6653, 0, 0.1574], ["Pu", "2a", 0.3329, 0, 0.825], ["Pu", "2a", 0.998, 0, 0.4947], ["O", "2a", 0.1503, 0, 0.6594], ["O", "2a", 0.492, 0, 0.97], ["O", "2a", 0.8499, 0, 0.3387], ["O", "4b", 0.0778, 0.2314, 0.3466], ["O", "4b", 0.2559, 0.2307, 0.9781], ["O", "4b", 0.4113, 0.2518, 0.6514]], "relaxed_in": "r²SCAN+U (U = 1 eV on Pu)", "before_relaxation": {"source": "a calculated one from the Alexandria database", "space_group": "P-3m1", "cell": {"a": 6.074, "c": 7.463}, "sites": [["K", "1a", 0, 0, 0], ["K", "2d", "1/3", "2/3", 0.3427], ["Ca", "1b", 0, 0, 0.5], ["Pu", "2d", "1/3", "2/3", 0.8372], ["O", "3e", 0.5, 0, 0], ["O", "6i", 0.1794, 0.8206, 0.6852]]}}, "values": {"formation_energy_eV_per_atom": -2.515, "energy_above_hull_meV_per_atom": 41, "band_gap_eV": 1.06, "gap_is_direct": false, "least_direct_gap_eV": 1.19, "density_g_per_cm3": 5.66, "volume_Å3_per_atom": 15.45, "magnetic_order": "ferrimagnetic", "kind_of_order_is_decided_in_this_method": true, "net_moment_μB_per_formula_unit": 1.0, "band_gap_with_spin_orbit_eV": 0.88, "dimensions_of_bonding": 3, "is_polar": true, "nearest_neighbours_Å": {"Pu–O": 1.93, "Ca–O": 2.28, "K–O": 2.91}, "neighbours": {"K1 and K2": "12 O at 2.96 to 3.18 Å [KO₁₂ cuboctahedron]", "K3": "12 O at 2.91 to 3.08 Å [KO₁₂ cuboctahedron]", "Ca": "6 O at 2.28 to 2.35 Å [CaO₆ octahedron]", "Pu1": "6 O at 1.96 to 2.27 Å [PuO₆ octahedron, uneven bonds]", "Pu2": "6 O at 1.93 to 2.09 Å [PuO₆ octahedron]", "O1": "2 Pu at 2.00 and 2.27 Å (175° apart) and 4 K (1 at 2.97, 2 at 3.00 and 1 at 3.18 Å)", "O2, O3, O4 and O5": "1 Pu at 1.93 to 1.98 Å, 1 Ca at 2.28 to 2.35 Å and 4 K at 2.91 to 3.08 Å", "O6": "2 Pu at 2.09 and 2.15 Å (176° apart) and 4 K at 2.98 to 3.11 Å"}, "shortest_distances_of_other_pairs_Å": {"K–Pu": 3.62, "K–Ca": 3.65}, "lowest_mixture_of_other_formulas": [{"formula": "K4CaPu3O12", "space_group": "Im-3m", "share_of_atoms": 0.667, "formation_energy_eV_per_atom": -2.63, "structure_is_by_analogy": true}, {"formula": "K2PuO4", "space_group": "I4/mmm", "share_of_atoms": 0.156, "formation_energy_eV_per_atom": -2.456, "structure_is_from": "the Materials Project"}, {"formula": "Ca3PuO6", "space_group": "R-3", "share_of_atoms": 0.111, "formation_energy_eV_per_atom": -3.153, "structure_is_by_analogy": true}, {"formula": "KO2", "space_group": "Immm", "share_of_atoms": 0.067, "formation_energy_eV_per_atom": -1.043, "structure_is_by_analogy": true}], "energy_above_that_mixture_meV_per_atom": 41}, "notes_on_the_results": {"notes": ["The crystal's relaxation began in space group P-3m1 with 15 atoms in the primitive cell, and didn't keep that symmetry.", "Through its 6 O, Ca shares corners with 6 Pu. Through its 6 O, each Pu shares corners with 3 Ca and 3 Pu (Pu–O–Pu 175 to 176°). That count leaves out K.", "Occupations of the f shells' natural orbitals, out of 1 for each spin, with U = 1 eV on Pu: Pu2, majority 0.99, 0.53, 0.49 × 2, 0.25, 0.23 × 2 and minority 0.37, 0.32 × 2, 0.23, 0.22, 0.21, 0.00; Pu1, majority 0.99, 0.98, 0.47 × 2, 0.32, 0.25, 0.20 and minority 0.26, 0.25, 0.23, 0.17, 0.15, 0.10, 0.00. These 5f orbitals are found without spin–orbit coupling, which would mix them, so the real states are combinations of them.", "The electrons with a U may settle in several states, and this is the lowest that a search found in this cell. The orbitals with a U have less symmetry than the starting structure, and the atoms were free to follow.", "The band gap is indirect, from the zone-boundary point k = (1, 0, 0) to Γ. Both edges of the gap belong to the majority spin. The least direct gap within one spin lies at the zone-boundary point k = (1, 0, −0.5). Here k is in the reciprocal axes of the conventional cell."]}, "run_times": {"relaxation_and_ground_state": ["The learned potential PET-OMat, first guess at the structure, which DFT may not use (15 atoms): 8 s on 4 vCPUs (AMD EPYC).", "r²SCAN+U single point, 10 runs (15 atoms): from 21 s to 95 s (both of those: 36 k-points, spin-polarised) on 4 vCPUs (Intel Xeon), summing to 8.2 min.", "r²SCAN+U single point, 20 runs (spin-polarised): from 15 s (15 atoms, 36 k-points) to 2.8 min (30 atoms, 64 k-points, light settings) on 16 vCPUs, summing to 19 min.", "r²SCAN+U search for the lowest filling of the orbitals, 3 runs (15 atoms, spin-polarised, light settings): from 27 s (16 k-points) to 5.9 min (18 k-points) on 4 vCPUs (Intel Xeon), summing to 11 min.", "r²SCAN+U relaxation, 4 runs (15 atoms, spin-polarised): from 3.6 min (80 k-points, 11 steps) to 13 min (84 k-points, 21 steps) on 16 vCPUs, summing to 32 min.", "r²SCAN+U single point with band energies, 2 runs (15 atoms, 160 k-points, spin-polarised): 40 s (bands at 25 k-points) and 57 s (bands at 91 k-points) on 16 vCPUs (AMD EPYC).", "r²SCAN+U single point with band energies (15 atoms, 36 k-points, bands at 15 k-points, spin-polarised): 56 s on 4 vCPUs (Intel Xeon).", "r²SCAN+U+SOC single point with band energies, 2 runs (15 atoms, 36 k-points): 3.2 min (bands at 15 k-points) and 12 min (with a search for the band edges over many further k-points) on 16 vCPUs.", "Together these used 19 vCPU-hours."]}}